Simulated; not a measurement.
{"formula": "Ga8As7P", "space_group": "F-43m", "property": "point defect", "of": {"defect": "P vacancy"}, "method": {"name": "r²SCAN supercell at one k-point, searched from several starting structures in PBEsol, corrected for its size, and set against HSE06's band edges", "program": "VASP 6.6.1, with our DFT code for the band edges and the permittivity, and pydefect 0.10.1 for the correction", "known_error": "Seven anion vacancies' levels were 0.6 eV from measured ones on average; formation energies were 0.5 eV off for Schottky and Frenkel pairs, nearly all in halides, and a like calculation of neutral oxygen vacancies was 0.8 eV off."}, "notes": ["Charges from +3 to +1 were calculated, in a supercell of 64 atoms whose images lie 11.3 Å apart. There, at one mean-value k-point, away from Γ, VASP relaxed six defect structures with PBEsol, and then, with r²SCAN, the best at each charge that the defect held. A relaxation stops, often at its first step in the second functional, once it is predicted to gain under 4 meV more in the first or 8 meV in the second, and that gain is counted. One that runs out of steps may have up to 50 meV left. The size correction (after Kumagai and Oba) uses a static permittivity of 13.2.", "The remaining notes are on the crystal's structure and ground state.", "The gap in r²SCAN is typically 20 to 30% too narrow, by our tests."], "caution": "Some of these results are doubtful; see the notes after them.", "values": {"host_band_gap_eV": 1.49, "stable_charges": null, "transition_levels": [{"charges": "+1/0", "above_valence_band_eV": null, "below_conduction_band_eV": null}], "formation_energy_with_fermi_level_at_valence_band_top_eV": {"+1": 2.01, "0": 3.49}, "formation_energy_with_fermi_level_in_mid_gap_eV": 2.75, "growth_for_these_energies": {"favours_the_defect": "most", "chemical_potentials_from_elements_at_0_K_eV": {"P": -1.05}, "in_equilibrium_with": ["elemental Ga", "solid GaAs from the Materials Project"]}, "opposite_growth": {"chemical_potentials_from_elements_at_0_K_eV": {"P": -0.14}, "in_equilibrium_with": ["elemental As", "solid GaP from the Materials Project"], "adds_to_formation_energy_eV": 0.91}}, "structure": {"cell": {"a": 11.278}, "sites": [["Ga", "16e", 0.1251, 0.1251, 0.1251], ["Ga", "16e", 0.6227, 0.6227, 0.6227], ["As", "4a", 0, 0, 0], ["As", "24g", -0.0001, 0.25, 0.25], ["P", "4b", 0.5, 0.5, 0.5]], "relaxed_in": "r²SCAN", "starting_structure": "an ordered model of a disordered alloy, made by putting other elements into a structure from the Materials Project or the Crystallography Open Database and relaxing it with the learned potential PET-OMat"}, "ground_state": {"method": "r²SCAN", "program": "our DFT code", "energy_above_hull_meV_per_atom": 3, "magnetic_order": "none"}, "notes_on_the_results": {"notes": ["Aligned by the mean electrostatic potential, HSE06's valence-band top lies 0.17 eV below r²SCAN's, and its conduction-band bottom 0.24 eV above r²SCAN's, whose gap is 1.08 eV with the supercell's settings. Unless it is said below, a deep level stays put while those edges move, so its depth changes by that edge's shift.", "The level (+1/0) is shallow: no supercell had that charge, and a hydrogen-like model with a calculated band mass of 0.085 free-electron masses binds it by under 0.01 eV.", "At a charge of +1, its 4 nearest Ga (at first 2.40 Å away) move by up to 0.6 Å outwards and 0.3 Å inwards.", "These energies put the crystal 3 meV per atom above its competing phases of other formulas, which is within the functional's error, so it is taken as level with them, which narrows the chemical potentials' range or fixes them.", "No run was made at a charge of 0, so a deeper state there isn't ruled out. No run was made at a negative charge, since the search stops where PBEsol shows no level of the defect's own for more electrons, so such a state isn't ruled out.", "A separate search, for the crystal's doping limits, found this defect lower, with a formation energy at the valence-band top of 3.73 eV at a charge of −1, 4.51 eV at −2 and 5.26 eV at −3. So which charges are stable isn't settled, nor is any level or energy that this undercuts.", "These numbers aren't settled, and are only for information. The charges that came out stable are +1 and 0. Counted from the valence-band top, the runs put the level (+1/0) at 1.48 eV."]}, "run_times": {"this_property": ["Our DFT code, r²SCAN single point (16 atoms, 3×3×3 k-mesh): 8 s on 4 vCPUs (AMD EPYC).", "Our DFT code, HSE06 single point (16 atoms, 4×4×4 k-mesh): 50 s on 16 vCPUs (AMD EPYC).", "Our DFT code, r²SCAN single point with band energies (16 atoms, 4×4×4 k-mesh, bands at 4 k-points): 12 s on 4 vCPUs (AMD EPYC).", "Our DFT code, r²SCAN DFPT Γ-point phonons, permittivity and Born charges with their ground state (16 atoms, 4×4×4 k-mesh, 7×7×7 k-mesh for the density and further k-points of its own for the field's response): 97 s on 16 vCPUs (AMD EPYC).", "pydefect, finite-size charge corrections, 7 runs: 2 s each on 4 vCPUs (Intel Xeon), summing to 14 s.", "Its runs, timed or not, include those on the perfect crystal, and any on an element, but not those behind its hull of competing phases."]}}